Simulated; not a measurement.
{"formula": "Ca6RhBi2", "space_group": "P-62m", "property": "plasma frequency and Fermi velocity", "method": {"name": "r²SCAN+rVV10", "program": "The DFT code and BoltzTraP2 26.3.1", "known_error": "In our tests on 28 metals, its plasma frequencies missed the measured ones by 13% in the median and were mostly too high, most of all in the magnets Fe and FeSn, at 1.7 and 2.6 times the measured."}, "notes": ["BoltzTraP2 interpolated the bands from 176 irreducible k-points. The sums over the Fermi surface are at 300 K, without spin–orbit coupling. The plasma frequency is Drude's, unscreened. All electrons are taken to have one mean free path λ, which isn't calculated. Correlations that make electrons heavier are left out.", "These are the figures of the magnetic order that is given, and can change much with that order.", "The remaining notes are on the crystal's structure and ground state.", "r²SCAN+rVV10 can give a metal moments that are too large, or that the real one lacks, and can choose the wrong order."], "caution": "The crystal's structure or ground state is in some doubt; see the notes after the results.", "structure": {"cell": {"a": 8.311, "c": 4.519}, "sites": [["Ca", "3f", 0.4019, 0, 0], ["Ca", "3g", 0.7615, 0, 0.5], ["Rh", "1a", 0, 0, 0], ["Bi", "2d", "1/3", "2/3", 0.5]], "relaxed_in": "r²SCAN+rVV10", "starting_structure": "a calculated one from the Alexandria database"}, "values": {"plasma_frequency_eV": 1.83, "rms_fermi_velocity_1e5_m_per_s": 3.9, "resistivity_times_mean_free_path_1e-16_ohm_m2": 63.1, "lowest_plasma_frequency_eV": 0.97, "highest_plasma_frequency_eV": 2.85, "resistivity_times_mean_free_path_along_best_axis_1e-16_ohm_m2": 27.5, "resistivity_times_mean_free_path_along_worst_axis_1e-16_ohm_m2": 178, "spin_polarisation_of_current_percent": -31}, "ground_state": {"method": "r²SCAN+rVV10", "program": "dft", "energy_above_hull_meV_per_atom": 39, "magnetic_order": "ferromagnetic", "kind_of_order_is_decided_in_this_method": false}, "notes_on_the_results": {"notes": ["The plasma frequency is 0.97 eV in the ab plane and 2.85 along c, with a root mean square of 1.83.", "The resistivity times λ is 178 × 10⁻¹⁶ Ω m² in the ab plane and 27.5 along c, with a harmonic mean of 63.1.", "The mean plasma frequency is 1.08 eV for the majority spin and 1.48 eV for the minority spin, which add in squares. In these sums the two spins have 0.05 and 0.20 states per eV and atom, with root-mean-square velocities of 5.28 and 3.50 × 10⁵ m/s. With one relaxation time, the current's spin polarisation is 31%, in favour of the minority spin.", "The remaining notes are on the crystal's structure and ground state.", "The magnetic order is undecided, since the lowest states are too close to rank with confidence."]}, "run_times": {"this_property": ["r²SCAN+rVV10 single point with band energies, 5 runs (9 atoms, 432 k-points, spin-polarised): from 22 s (bands at 42 k-points) to 60 s (bands at 320 k-points) on 16 vCPUs (AMD EPYC), summing to 3.0 min.", "BoltzTraP2, band interpolation and Boltzmann transport, 3 runs (9 atoms, 8 bands): from 3 s (42 irreducible k-points) to 4 s (80 irreducible k-points) on 4 vCPUs (AMD EPYC), summing to 10 s.", "Together these used 49 vCPU-minutes."]}}